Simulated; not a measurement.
{"formula": "CuTi2O5", "space_group": "C2/c", "property": "band gap and magnetic moments under pressure", "method": {"name": "r²SCAN, from cells of slightly less and more volume with the shape and atoms relaxed, at 0 K", "program": "dft", "known_error": "In our tests of r²SCAN on nine mostly stiff crystals without moments, the gap's dE/d ln V was on average 1.0 eV from the measured one and its dE/dP 7 meV per GPa, though a soft crystal's error per GPa can be many times that, and those tests say nothing of a magnet's slopes."}, "notes": ["The remaining notes are on the crystal's structure and ground state.", "r²SCAN can choose the wrong magnetic order, or give one to a crystal that really has none."], "caution": "The crystal's structure or ground state is in some doubt; see the notes after the results.", "structure": {"cell": {"a": 10.353, "b": 4.993, "c": 6.898, "beta": 108.91}, "sites": [["Cu", "4a", 0, 0, 0], ["Ti", "8f", 0.1349, 0.4805, 0.2239], ["O", "4e", 0, 0.1934, 0.25], ["O", "8f", 0.0813, 0.3493, 0.9429], ["O", "8f", 0.206, 0.1915, 0.6669]], "relaxed_in": "r²SCAN", "starting_structure": "a calculated one from the Open Quantum Materials Database"}, "values": {"gap_slope_with_pressure_meV_per_GPa": -17.9, "gap_slope_with_log_volume_eV": 3.04, "least_direct_gap_slope_with_log_volume_eV": 2.81, "log_moment_slope_with_log_volume": 0.09, "hydrostatic_bulk_modulus_GPa": 170}, "ground_state": {"method": "r²SCAN", "program": "dft", "energy_above_hull_meV_per_atom": 62, "band_gap_eV": 1.03, "magnetic_order": "antiferromagnetic"}, "notes_on_the_results": {"notes": ["With 2% less and more volume (steps of 0.02 in ln V), and the shape and atoms relaxed, in the same magnetic order, the pressure changes by +3.58 and −3.20 GPa, which is a bulk modulus of 170 GPa. Each 1% of volume changes a by 0.36%, b by 0.31% and c by 0.26%, and the angles too.", "The r²SCAN gap changes by −60 meV when squeezed and by +61 meV when stretched, so dE/d ln V is 3.04 eV and dE/dP is −17.9 meV per GPa.", "The least direct gap changes by −55 meV when squeezed and by +57 meV when stretched, so its dE/d ln V is 2.81 eV and its dE/dP is −16.5 meV per GPa.", "The integral of the spin density's size, which is 0.12 μB per atom, changes by −0.18% when squeezed and by +0.19% when stretched, so d ln m/d ln V is 0.09.", "The remaining notes are on the crystal's structure and ground state.", "Without a U, the gap in r²SCAN of a compound with moments on an open d shell can be several times too narrow."]}, "run_times": {"this_property": ["r²SCAN relaxation in a fixed cell, 7 runs (16 atoms, 240 k-points, spin-polarised): from 34 s (2 steps) to 2.2 min (5 steps) on 16 vCPUs, summing to 8.0 min.", "r²SCAN single point with band energies, 3 runs (16 atoms, 240 k-points, bands at 119 k-points, spin-polarised): 22 to 26 s each on 16 vCPUs (AMD EPYC), summing to 72 s.", "Together these used 2.4 vCPU-hours."]}}